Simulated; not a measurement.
{"formula": "Ba2AgGaSe5", "space_group": "Cmc2_1", "property": "refractive index and optical absorption", "method": {"name": "r²SCAN+rVV10 by independent particles, moved to HSE06's gap, without excitons, local fields, phonons or spin–orbit coupling", "program": "dft", "known_error": "In our tests on 54 crystals with direct gaps over 1.2 eV, it missed the refractive index measured below the gap by 3% on average, while Abbe numbers were about a quarter too high, and absorption near the edge was often only half the measured."}, "notes": ["The onsets share the error of HSE06's gap. In our tests on 80 compounds of Cu or Ag, HSE06 missed the measured gap by 0.35 eV on average, and was usually too narrow.", "Coordinates of k are in the reciprocal axes of the conventional cell.", "The remaining notes are on the crystal's structure and ground state.", "r²SCAN+rVV10 puts Cu's and Ag's filled d levels too high, so such a compound's gap is typically 0.6 to 1.1 eV too narrow, and can close."], "caution": "Some of these results are doubtful; see the notes after them.", "structure": {"cell": {"a": 4.258, "b": 21.344, "c": 10.996}, "sites": [["Ag", "4a", 0, 0.1852, 0], ["Ba", "4a", 0, 0.0534, 0.2197], ["Ba", "4a", 0, 0.1793, 0.5952], ["Ga", "4a", 0, 0.4049, 0.337], ["Se", "4a", 0, 0.0523, 0.9305], ["Se", "4a", 0, 0.293, 0.3465], ["Se", "4a", 0, 0.3302, 0.6643], ["Se", "4a", 0, 0.3648, 0.8766], ["Se", "4a", 0, 0.4398, 0.1323]], "relaxed_in": "r²SCAN+rVV10", "starting_structure": "a calculated one from the Alexandria database"}, "values": {"refractive_index_at_long_wavelengths": 2.65, "electronic_permittivity": 7.01, "refractive_index_at_589_nm": 2.93, "refractive_index_at_589_nm_by_polarisation": {"along a": 2.61, "along b": 2.71, "along c": 3.39}, "birefringence_at_long_wavelengths": 0.429, "birefringence_at_589_nm": 0.779, "abbe_number": null, "onset_of_direct_absorption_at_1_per_μm_eV": 1.81, "onset_above_band_gap_eV": 0.9, "onset_of_direct_absorption_at_10_per_μm_eV": 2.83, "direct_absorption_at_589_nm_per_μm": 1.8, "efficiency_of_an_ideal_solar_cell_0.5_μm_thick_by_direct_absorption_percent": 17.4}, "ground_state": {"method": "r²SCAN+rVV10", "program": "dft", "energy_above_hull_meV_per_atom": 81, "magnetic_order": "none"}, "notes_on_the_results": {"notes": ["Every transition is moved up by 0.55 eV, which makes the least direct gap 0.91 eV, as in HSE06. That is also its band gap.", "The transition across r²SCAN+rVV10's least direct gap, at the zone-boundary point k = (0, 1, 0), is weak: its Kane energy 2|p|²/m is 0.02 eV, as a mean over polarisations (0.06 along a, 0.00 along b and 0.00 along c). The first transition at that point whose mean Kane energy is 1 eV or more lies 2.19 eV higher.", "Direct absorption that is under 1 per μm, but can still matter in a thick piece, begins at the least direct gap of 0.91 eV.", "Some polarisation reaches 1 per μm at 1.09 eV, but from 1.58 to 1.78 eV none does, and only at 2.22 eV do they all. By axis, it is first reached at 1.09 eV along a, 2.22 eV along b and 1.97 eV along c. In between, the strongest absorption falls back to 0.57 per μm, at 1.66 eV.", "Up to 8 eV, the mean ε₂, smoothed by 0.1 eV, has peaks of 7.8 at 3.6 eV and 8.5 at 5.9 eV.", "Light of 589 nm lies above the direct gap, so the index there is the real part of a complex one, which we haven't tested and which can change fast with the wavelength. The mean index rises by 0.2324 from 656 to 486 nm, for an Abbe number of 8.3, which doesn't count, since the crystal absorbs at or near those wavelengths.", "Sunlight (AM1.5G) offers 52.1 mA/cm² above the band gap of 0.91 eV, of which a film 500 nm thick on a mirror, with no reflection at its front, absorbs 30.8. With only the radiative loss of a perfect absorber with that gap, a film's efficiency would be 17.4%. That is as uncertain as the absorption near the edge.", "The shift exceeds the gap that it corrects, so the strength of the absorption near the edge is uncertain. Local fields, which are strong in a molecule or a molecular ion, would lower the index most along its bonds, and can halve the birefringence.", "A weaker band lies below the main absorption, and the onset at 1 per μm may be either's."]}, "run_times": {"this_property": ["HSE06 single point with band energies (18 atoms, 60 k-points, bands at 3 k-points): 59 s on 32 vCPUs (AMD EPYC).", "HSE06 single point (18 atoms, 60 k-points): 47 s on 32 vCPUs (AMD EPYC).", "r²SCAN+rVV10 single point with independent-particle optics (18 atoms, 80 k-points, 241 bands, k·p interpolation between the k-points): 94 s on 16 vCPUs (AMD EPYC).", "r²SCAN+rVV10 single point with independent-particle optics (18 atoms, 80 k-points, 1 k-point for the optics, 44 empty bands): 43 s on 16 vCPUs (AMD EPYC).", "Together these used 93 vCPU-minutes."]}}